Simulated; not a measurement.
{"formula": "Sr3NiTa2O9", "space_group": "P-3m1", "property": "phonon spectrum", "method": {"name": "harmonic phonons by finite displacements in r²SCAN+U", "program": "Our DFT code for the forces and phonopy 4.13 for the interpolation, with our own scripts for the force constants and sums", "known_error": "In our tests of r²SCAN, 11 of 136 crystals with a measured structure had an imaginary mode, and in 7 crystals whose lowest mode was at 20i to 73i cm⁻¹, VASP's lay within 9 cm⁻¹ of it."}, "notes": ["The force constants are from frozen waves at 6 distinct wavevectors, on a superlattice that is at least 11 Å across.", "Its magnetic state has less symmetry than its space group, as has any distortion that comes with it, which can split modes, and where it makes two kinds of one named point, the softer is listed.", "The LO–TO splitting is from Born charges and ε∞ found by perturbation theory in our DFT code with PBEsol+U, on the crystal as relaxed in PBEsol+U, with a U of 6.2 eV on Ni, so the longitudinal modes and the highest frequency are less sure than the rest.", "The zone's boundary is listed only where a wave doubles the cell.", "The dispersion's lines are in the reciprocal axes of the conventional cell, and run from Γ up to the wave that doubles the primitive cell. A point with * is interpolated, which is least sure for the lowest branches, and can make a real mode imaginary. At ζ = 0 the longitudinal modes have their shift for that direction. The moments make some equivalent directions unlike. Each line is only one of those, and its indices don't say which.", "A negative frequency is an imaginary one.", "The values leave out spin–orbit coupling.", "The remaining notes are on the crystal's structure and ground state.", "In our tests on oxides of divalent Mn or Ni, the gap in r²SCAN with a U was mostly too narrow, by up to 1.8 eV.", "r²SCAN+U can choose the wrong magnetic order, or give one to a crystal that really has none."], "caution": "Some of these results are doubtful; see the notes after them.", "values": {"has_imaginary_modes": true, "most_imaginary_frequency_cm-1": -131, "most_imaginary_at": "A", "highest_frequency_cm-1": 886, "optical_frequencies_at_gamma_cm-1": [31, 38, 38, 42, 84, 84, 89, 96, 96, 98, 98, 103, 105, 113, 113, 217, 217, 222, 223, 241, 241, 242, 243, 257, 261, 262, 276, 376, 376, 410, 410, 422, 431, 588, 588, 633, 652, 652, 689, 689, 853, 878], "frequencies_at_zone_boundary_cm-1": {"A": [-131, -131, -130, 61, 61, 76, 76, 90, 104, 104, 112, 119, 119, 127, 127, 134, 138, 170, 172, 197, 208, 208, 257, 257, 264, 264, 267, 284, 284, 339, 339, 413, 420, 420, 421, 436, 580, 580, 662, 662, 685, 685, 789, 833, 886], "M": [-112, 69, 72, 83, 87, 90, 91, 94, 98, 111, 124, 131, 135, 136, 159, 164, 170, 170, 187, 208, 220, 226, 231, 256, 267, 275, 316, 321, 330, 342, 352, 366, 366, 423, 432, 444, 573, 594, 607, 668, 682, 696, 812, 845, 859], "L": [46, 72, 74, 81, 83, 84, 86, 94, 97, 102, 113, 123, 131, 148, 154, 158, 162, 181, 182, 224, 235, 235, 236, 259, 263, 270, 273, 298, 308, 348, 362, 370, 383, 425, 426, 439, 580, 582, 615, 653, 691, 695, 804, 842, 862]}, "dispersion_cm-1": {"(ζ, 0, 0)": {"ζ = 0": [0, 0, 0, 31, 38, 39, 42, 84, 84, 89, 96, 98, 98, 103, 105, 105, 113, 142, 217, 222, 223, 226, 241, 241, 242, 257, 257, 261, 276, 376, 376, 405, 410, 411, 422, 431, 588, 633, 643, 652, 652, 689, 775, 853, 878], "ζ = 1/4*": [-92, 52, 55, 80, 86, 91, 95, 96, 97, 99, 103, 111, 112, 114, 127, 135, 152, 153, 194, 210, 215, 224, 242, 243, 262, 266, 278, 282, 295, 364, 368, 390, 398, 414, 431, 436, 581, 608, 624, 659, 679, 687, 791, 852, 869], "ζ = 1/2": [-112, 69, 72, 83, 87, 90, 91, 94, 98, 111, 124, 131, 135, 136, 159, 164, 170, 170, 187, 208, 220, 226, 231, 256, 267, 275, 316, 321, 330, 342, 352, 366, 366, 423, 432, 444, 573, 594, 607, 668, 682, 696, 812, 845, 859]}, "(ζ, ζ, 0)": {"ζ = 0": [0, 0, 0, 31, 38, 39, 42, 84, 84, 89, 96, 98, 98, 103, 105, 105, 113, 142, 217, 222, 223, 226, 241, 241, 242, 257, 257, 261, 276, 376, 376, 405, 410, 411, 422, 431, 588, 633, 643, 652, 652, 689, 775, 853, 878], "ζ = 1/3*": [71, 72, 76, 76, 84, 85, 85, 92, 92, 95, 107, 107, 136, 137, 137, 172, 179, 179, 207, 218, 218, 239, 248, 248, 294, 310, 310, 316, 325, 326, 344, 350, 350, 435, 435, 439, 571, 604, 604, 664, 664, 704, 821, 850, 850], "ζ = 1/2": [-112, 69, 72, 83, 87, 90, 91, 94, 98, 111, 124, 131, 135, 136, 159, 164, 170, 170, 187, 208, 220, 226, 231, 256, 267, 275, 316, 321, 330, 342, 352, 366, 366, 423, 432, 444, 573, 594, 607, 668, 682, 696, 812, 845, 859]}, "(0, 0, ζ)": {"ζ = 0": [0, 0, 0, 31, 38, 38, 42, 84, 84, 89, 96, 96, 98, 98, 103, 113, 113, 153, 217, 217, 222, 223, 241, 241, 242, 243, 258, 261, 262, 376, 376, 408, 410, 410, 422, 435, 588, 588, 652, 652, 689, 689, 767, 853, 878], "ζ = 1/4*": [-108, -101, -101, 40, 40, 73, 85, 85, 90, 100, 100, 110, 116, 116, 121, 121, 134, 150, 201, 212, 212, 214, 248, 248, 259, 259, 264, 265, 266, 360, 360, 411, 416, 416, 420, 436, 584, 584, 657, 657, 687, 687, 777, 844, 883], "ζ = 1/2": [-131, -131, -130, 61, 61, 76, 76, 90, 104, 104, 112, 119, 119, 127, 127, 134, 138, 170, 172, 197, 208, 208, 257, 257, 264, 264, 267, 284, 284, 339, 339, 413, 420, 420, 421, 436, 580, 580, 662, 662, 685, 685, 789, 833, 886]}}, "density_of_states": {"bin_width_cm-1": 50, "percent_of_modes": [1, 17, 14, 8, 8, 10, 6, 5, 8, 0, 0, 4, 2, 7, 0, 1, 3, 2], "percent_imaginary": 2.4}, "mean_frequency_cm-1": null, "zero_point_energy_meV_per_atom": null, "vibrational_entropy_J_per_K_mol_atoms": null, "isochoric_heat_capacity_J_per_K_mol_atoms": null}, "structure": {"cell": {"a": 5.644, "c": 6.951}, "sites": [["Sr", "1a", 0, 0, 0], ["Sr", "2d", "1/3", "2/3", 0.3403], ["Ni", "1b", 0, 0, 0.5], ["Ta", "2d", "1/3", "2/3", 0.8214], ["O", "3e", 0.5, 0, 0], ["O", "6i", 0.169, 0.831, 0.6722]], "relaxed_in": "r²SCAN+U (U = 2.4 eV on Ni)", "starting_structure": "a calculated one, made by putting other elements into a structure from the Materials Project or the Crystallography Open Database and relaxing it with the learned potential PET-OMat"}, "ground_state": {"method": "r²SCAN+U", "program": "our DFT code", "energy_above_hull_meV_per_atom": 0, "magnetic_order": "antiferromagnetic"}, "notes_on_the_results": {"notes": ["There are imaginary modes at 3 of the 6 wavevectors that were calculated. The lowest calculated mode is 131i cm⁻¹ at A. It has 100% of its kinetic energy on O. O moves furthest. So the crystal would distort at 0 K, unless zero-point motion prevents it. Heat can make such a structure stable, which harmonic phonons can't show.", "The optical frequencies at Γ are without the shift of the longitudinal modes, which takes none above the highest.", "The sums over the modes don't count as values, since they need every mode to be real. With every imaginary mode, which is 2.4% of all, taken as a real one of the same size, the sums over the zone give a mean frequency of 307 cm⁻¹, a zero-point energy of 57.1 meV per atom, and at 298 K an entropy of 25.3 and a heat capacity of 20.1 J/(K·mol of atoms). The lowest gap in the spectrum runs from 444 to 571 cm⁻¹.", "The forces are those of its calculated antiferromagnetic order at 0 K."]}, "run_times": {"this_property": ["Our DFT code, r²SCAN+U single point, 132 runs (spin-polarised): from 23 s (30 atoms, 32 k-points) to 66 s (60 atoms, 16 k-points) on 16 vCPUs (AMD EPYC), summing to 1.7 h.", "Our DFT code, PBEsol+U single point (30 atoms, 24 k-points, spin-polarised): 31 s on 4 vCPUs (AMD EPYC).", "Our DFT code, PBEsol+U single point (30 atoms, 96 k-points, spin-polarised): 25 s on 16 vCPUs (AMD EPYC).", "Our DFT code, PBEsol+U relaxation (30 atoms, 24 k-points, spin-polarised, 6 steps): 15 s on 16 vCPUs (AMD EPYC).", "Our DFT code, PBEsol+U single point with band energies, 2 runs (30 atoms, 96 k-points, spin-polarised): 30 s (bands at 25 k-points) and 58 s (bands at 68 k-points) on 16 vCPUs (AMD EPYC).", "Our DFT code, PBEsol+U DFPT permittivity and Born charges with their ground state (30 atoms, 24 k-points, further k-points of its own for the field's response, spin-polarised): 1.8 min on 16 vCPUs (AMD EPYC).", "phonopy, phonon spectrum and thermal properties from given force constants (15 atoms): 20 s on 4 vCPUs (Intel Xeon).", "phonopy, phonon density of states from given force constants (15 atoms): 11 s on 4 vCPUs (Intel Xeon).", "phonopy, phonon dispersion from given force constants (15 atoms): 2 s on 4 vCPUs (Intel Xeon).", "Together these used 28 vCPU-hours."]}}